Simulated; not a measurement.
{"material": "amorphous As₁₄Ge₁₁Se₄₈Te₂₇", "family": "selector and phase-change alloys", "design": {"base": "Se", "second": "Ge", "second_percent": 11, "third": "As", "third_percent": 14, "fourth": "Te", "fourth_percent": 27}, "nominal_atomic_percent": {"As": 14.0, "Ge": 11.0, "Se": 48.0, "Te": 27.0}, "method": "One cell of this glass, which learned potentials quenched from the melt and DFT then relaxed. One cell's values scatter about the glass's. The melts were cooled under a load, which was chosen to bring six trial glasses near their measured densities. So fast a quench leaves more disorder than a real glass has, and the composition may really crystallise or unmix. VASP then calculated the cells in r²SCAN+rVV10 at one k-point, without spin. A cell counts as relaxed if no force is over 0.15 eV/Å. A learned potential proposes how the ions follow a strain or a field, and directions in which it slides are pinned. That can leave one cell's modulus a fifth too high. The moduli are Voigt's averages, an upper bound. Neighbours are counted within 0.4 Å of the sum of their covalent radii but not across four-membered rings, and their means are over the atoms. The mean bond length averages each kind of bond's median. The formation energy is from the elements' crystals and molecules, whose runs had their own cutoff and k-meshes, with no correction. The electrons' responses are plain r²SCAN's. The spectrum is of independent electrons on a finer mesh, with the empty bands raised by HSE06's shift. Tauc's line is fitted where α is 100,000 to 400,000 per cm. The index is at 1550 nm, from that spectrum alone. The index leaves out the defects' absorption, below the Tauc gap or under 0.25 eV in r²SCAN. A nearly gapless cell's index can be a fifth from the others'.", "check_against_measurements": {"summary": "Against measurements on chalcogenide films and glasses, this method's mean error, and its root-mean-square error in a change, were: density 3% low and 4% (32 cases, and 1 with no value); Young's modulus 14% low and 20% (32 cases); index 7% high and 11% (18 cases); dielectric constant κ 4% high and 24% (8 cases, and 2 with no value); Tauc gap 22% low and 29% (27 cases). Over amorphous materials of all sorts, they were 1% high and 2% for 50 bond lengths, and 1% high and 13% for 53 coordination numbers. Between like materials the Tauc gap did no better than predicting no change. There were too few cases to judge dielectric constant κ. No formation energy or thermal conductivity was compared.", "properties": {"density": {"bar": "met", "least_change_taken_as_resolved": "10%"}, "Young's modulus": {"bar": "missed, with an error in a change of 20%, against a bar of 13% and 44% for predicting no change", "least_change_taken_as_resolved": "22%"}, "refractive index": {"bar": "missed, with an error in a change of 11%, against a bar of 3.5% and 22% for predicting no change", "least_change_taken_as_resolved": "13%"}, "mean bond length": {"bar": "missed, with an error in a change of 2.7% among films, against a bar of 2% and 22% for predicting no change", "least_change_taken_as_resolved": "4%"}, "mean coordination number": {"bar": "missed, with an error in a change of 13% (15% among films), against a bar of 10% and 69% for predicting no change", "least_change_taken_as_resolved": "17%"}}, "failed": {"Tauc gap, between like materials": "an error in a change of 29%, against a bar of 9% and 24% for predicting no change"}}, "atoms_in_the_cell": {"As": 14, "Ge": 11, "Se": 48, "Te": 27}, "density_g_per_cm3": 4.747, "youngs_modulus_gpa": 13.329, "mean_coordination": 2.38, "mean_bond_length_angstrom": 2.495, "formation_energy_ev_per_atom": -0.035, "bulk_modulus_gpa": 12.102, "shear_modulus_gpa": 5.062, "failures": [], "structure_from_the_learned_potential": {"cubic_cell_side_angstrom": 14.678, "positions_angstrom": {"As": [[2.292, 3.141, 1.412], [9.379, 11.255, 8.196], [3.412, 5.002, 6.459], [7.167, 4.009, 8.763], [6.546, 3.878, 5.579], [13.532, 4.29, 1.441], [3.707, 1.297, 3.789], [0.32, 12.082, 5.907], [9.531, 14.305, 7.402], [3.417, 0.418, 10.693], [3.884, 10.387, 8.751], [10.086, 4.196, 0.613], [11.404, 11.381, 13.646], [0.502, 13.732, 8.674]], "Ge": [[5.328, 10.164, 2.289], [4.489, 10.103, 5.138], [12.652, 9.242, 6.232], [10.386, 9.258, 1.424], [5.219, 4.961, 14.285], [7.384, 7.382, 0.849], [0.242, 0.535, 12.489], [9.895, 12.857, 11.302], [11.559, 7.29, 9.028], [8.621, 1.453, 10.336], [12.321, 11.436, 3.478]], "Se": [[8.025, 3.669, 3.647], [5.048, 13.411, 10.576], [6.703, 10.237, 4.219], [7.607, 0.86, 8.267], [4.019, 2.901, 14.386], [2.486, 14.501, 12.885], [4.08, 6.693, 13.159], [10.894, 12.821, 2.201], [0.159, 9.697, 5.447], [9.188, 7.453, 2.414], [6.817, 2.487, 2.061], [8.076, 11.937, 10.121], [12.217, 5.653, 7.418], [5.786, 5.864, 1.749], [10.524, 9.062, 13.74], [14.57, 6.112, 2.717], [13.421, 14.035, 13.926], [3.5, 8.985, 3.241], [12.033, 5.475, 14.613], [12.599, 9.369, 2.301], [2.278, 0.747, 1.889], [14.039, 0.515, 10.233], [12.116, 6.362, 11.159], [2.207, 1.144, 5.711], [4.377, 8.733, 7.106], [14.186, 12.85, 3.753], [5.352, 5.992, 5.41], [9.928, 0.704, 5.317], [6.442, 9.5, 0.325], [10.674, 0.355, 10.659], [11.197, 10.974, 5.503], [10.33, 2.082, 14.152], [1.755, 6.628, 5.923], [8.407, 4.757, 6.803], [8.278, 9.198, 7.639], [9.384, 12.739, 13.591], [7.227, 4.369, 13.191], [3.592, 3.687, 3.37], [11.814, 11.455, 11.273], [7.182, 1.031, 12.176], [12.714, 9.318, 8.615], [9.063, 3.806, 10.228], [0.126, 2.814, 13.192], [13.259, 12.693, 7.589], [9.167, 11.213, 2.106], [4.275, 12.256, 1.711], [1.519, 9.992, 8.946], [8.238, 12.502, 6.472]], "Te": [[1.003, 11.901, 10.507], [12.375, 1.184, 0.81], [6.09, 13.542, 0.466], [0.199, 6.713, 13.461], [4.351, 1.22, 7.159], [9.107, 7.908, 9.659], [3.423, 12.437, 5.172], [0.498, 4.303, 9.345], [1.967, 3.75, 11.688], [4.347, 13.114, 7.814], [11.406, 3.578, 2.863], [5.215, 2.379, 11.24], [11.584, 7.064, 5.357], [3.904, 11.4, 12.497], [12.641, 4.005, 10.278], [14.606, 9.556, 13.072], [10.935, 2.718, 6.542], [4.944, 9.329, 10.986], [13.597, 1.893, 6.556], [2.329, 6.623, 0.427], [0.239, 4.68, 4.87], [6.187, 6.332, 9.581], [8.256, 6.717, 13.15], [3.543, 5.735, 9.071], [2.029, 10.472, 14.48], [14.285, 1.792, 3.91], [7.572, 0.003, 2.453]]}}, "structure_relaxed_by_dft": {"cubic_cell_side_angstrom": 14.702, "positions_angstrom": {"As": [[2.152, 3.413, 1.288], [9.356, 11.2, 8.166], [3.471, 5.018, 6.527], [7.174, 3.988, 8.847], [6.601, 3.986, 5.638], [13.564, 4.374, 1.376], [3.521, 1.469, 3.696], [0.311, 12.071, 5.893], [9.486, 14.23, 7.395], [3.492, 0.349, 10.671], [3.82, 10.492, 8.697], [10.089, 4.066, 0.767], [11.422, 11.324, 13.698], [0.55, 13.619, 8.704]], "Ge": [[5.341, 10.248, 2.205], [4.466, 10.191, 5.07], [12.651, 9.265, 6.236], [10.394, 9.229, 1.426], [5.194, 5.023, 14.319], [7.384, 7.397, 0.86], [0.29, 0.487, 12.443], [9.921, 12.826, 11.302], [11.62, 7.285, 9.062], [8.68, 1.362, 10.371], [12.317, 11.426, 3.465]], "Se": [[8.071, 3.759, 3.723], [5.108, 13.352, 10.509], [6.688, 10.263, 4.171], [7.648, 0.87, 8.276], [4.005, 2.963, 14.482], [2.52, 14.445, 12.841], [4.032, 6.785, 13.254], [10.9, 12.823, 2.189], [0.125, 9.682, 5.402], [9.171, 7.46, 2.445], [6.799, 2.516, 2.231], [8.1, 11.89, 10.121], [12.312, 5.655, 7.464], [5.783, 5.9, 1.778], [10.529, 9.019, 13.758], [14.627, 6.189, 2.722], [13.463, 14.028, 13.862], [3.466, 9.104, 3.169], [11.907, 5.495, 0.021], [12.593, 9.337, 2.317], [1.92, 1.004, 1.907], [14.244, 0.588, 10.149], [12.165, 6.438, 11.237], [2.216, 1.337, 5.745], [4.326, 8.83, 7.035], [14.244, 12.776, 3.688], [5.374, 6.076, 5.482], [9.965, 0.662, 5.353], [6.478, 9.535, 0.269], [10.757, 0.283, 10.652], [11.189, 10.989, 5.496], [10.404, 2.015, 14.263], [1.76, 6.599, 6.008], [8.429, 4.83, 6.936], [8.266, 9.114, 7.641], [9.404, 12.707, 13.593], [7.18, 4.362, 13.24], [3.416, 3.892, 3.314], [11.821, 11.395, 11.317], [7.246, 0.884, 12.209], [12.68, 9.365, 8.613], [9.068, 3.731, 10.318], [0.226, 2.768, 13.189], [13.286, 12.744, 7.514], [9.176, 11.209, 2.026], [4.332, 12.359, 1.589], [1.465, 9.963, 8.881], [8.182, 12.449, 6.453]], "Te": [[0.744, 11.716, 10.533], [12.572, 1.157, 0.773], [6.285, 13.655, 0.563], [0.207, 6.592, 13.561], [4.584, 1.251, 6.942], [9.142, 7.837, 9.647], [3.5, 12.586, 5.04], [0.533, 4.407, 9.486], [2.099, 3.73, 11.745], [4.477, 13.23, 7.638], [11.596, 3.453, 2.93], [5.259, 2.249, 11.342], [11.614, 7.05, 5.413], [3.776, 11.435, 12.371], [12.704, 4.065, 10.421], [14.642, 9.414, 13.06], [10.902, 2.717, 6.565], [4.88, 9.366, 10.86], [13.575, 1.999, 6.762], [2.332, 6.654, 0.552], [0.205, 4.762, 4.857], [6.19, 6.317, 9.639], [8.265, 6.695, 13.202], [3.535, 5.856, 9.1], [2.063, 10.379, 14.442], [14.326, 1.746, 4.113], [7.598, 0.06, 2.664]]}}, "run_times": ["melt and quench on a learned NEP in LAMMPS, and an anneal on PET-MAD-S 1.6, 6 runs (100 atoms): 974 to 1,105 s each on 4 vCPUs (AMD EPYC).", "r²SCAN+rVV10 relaxation in VASP, 6 runs (100 atoms): 629 to 2,132 s each on 16 vCPUs (AMD EPYC, Intel Xeon).", "r²SCAN response to a field in VASP, 3 runs (100 atoms): 1,983 to 5,056 s each on 16 vCPUs (AMD EPYC).", "r²SCAN+rVV10 force constants in VASP, with no result: 465 s on 16 vCPUs (AMD EPYC).", "r²SCAN+rVV10 elastic constants in VASP, 6 runs (100 atoms): 833 to 1,769 s each on 16 vCPUs (AMD EPYC, Intel Xeon).", "HSE06 levels in VASP, 4 runs (100 atoms): 216 to 298 s each on 16 vCPUs (AMD EPYC).", "r²SCAN optical spectrum in VASP, 4 runs (100 atoms): 545 to 946 s each on 16 vCPUs (AMD EPYC, Intel Xeon).", "r²SCAN+rVV10 force constants in VASP, 2 runs (100 atoms): 498 to 715 s each on 16 vCPUs (AMD EPYC, Intel Xeon).", "r²SCAN response to a field in VASP, with no result: 107 s on 16 vCPUs (AMD EPYC)."]}